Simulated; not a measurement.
{"formula": "ZnTa2O6", "space_group": "C2/m", "property": "relaxed structure and formation energy", "method": {"name": "r²SCAN", "program": "dft", "known_error": "On oxides and halides in our tests, it missed measured formation enthalpies by 0.07 eV per atom and volumes by 1% on average. Its competing phases and elements may have used any of our builds. Put on one zero, their energies agreed within 0.13 meV per atom in nine of ten, but about one magnetic run in fifty ended in another state."}, "notes": ["The values with spin–orbit coupling rest on a further run, with no atom moved. All the others leave it out.", "The hull is built from a list of measured and predicted phases of these elements, in the same method. Most of those were relaxed by a learned potential and then loosely by DFT, which in a few left the potential's cell as it was.", "In our tests the cohesive energies of 22 transition metals missed by 0.4 eV per atom on average, and a compound carries its elements' errors in proportion.", "A label such as O1 counts that element's sites, in the structure's order.", "The formation energy is relative to hcp Zn, bcc Ta and O₂ molecules.", "In a wide-gap oxide of Ti, V, Nb, Ta, Mo or W, the gap in r²SCAN is typically 0 to 15% below the measured edge of absorption, by our tests."], "structure": {"cell": {"a": 9.814, "b": 3.78, "c": 6.5, "beta": 114.23}, "sites": [["Zn", "2a", 0, 0, 0], ["Ta", "4i", 0.1822, 0, 0.6461], ["O", "4i", 0.012, 0, 0.7088], ["O", "4i", 0.3035, 0, 0.431], ["O", "4i", 0.3444, 0, 0.9103]], "relaxed_in": "r²SCAN", "before_relaxation": {"source": "a guess, made by putting other elements into a known structure and scaling its cell", "space_group": "C2/m", "cell": {"a": 9.492, "b": 3.619, "c": 7.079, "beta": 112}, "sites": [["Zn", "2a", 0, 0, 0], ["Ta", "4i", 0.188, 0, 0.6397], ["O", "4i", 0.027, 0, 0.6976], ["O", "4i", 0.306, 0, 0.4377], ["O", "4i", 0.331, 0, 0.8735]]}}, "values": {"formation_energy_eV_per_atom": -2.716, "energy_above_hull_meV_per_atom": 78, "cohesive_energy_eV_per_atom": 6.54, "band_gap_eV": 4.44, "gap_is_direct": false, "least_direct_gap_eV": 4.51, "density_g_per_cm3": 7.9, "volume_Å3_per_atom": 12.22, "magnetic_order": "none", "formation_energy_with_spin_orbit_eV_per_atom": -2.712, "band_gap_with_spin_orbit_eV": 4.41, "least_direct_gap_with_spin_orbit_eV": 4.47, "dimensions_of_bonding": 3, "is_polar": false, "nearest_neighbours_Å": {"Ta–O": 1.8, "Zn–O": 1.94}, "neighbours": {"Zn": "6 O (2 at 1.94 and 4 at 2.35 Å, the nearest two 180° apart) [ZnO₆ octahedron, uneven bonds, angles 73 to 107°]", "Ta": "6 O at 1.80 to 2.31 Å [TaO₆ octahedron, uneven bonds, angles 74 to 108°]", "O1": "2 Ta at 1.88 and 2.31 Å and 1 Zn at 1.94 Å", "O2": "3 Ta (2 at 1.97 and 1 at 2.18 Å)", "O3": "1 Ta at 1.80 Å and 2 Zn at 2.35 Å"}, "shortest_distances_of_other_pairs_Å": {"Ta–Ta": 3.29, "Zn–Ta": 3.44, "Zn–Zn": 3.78}, "lowest_mixture_of_other_formulas": [{"formula": "Ta2O5", "space_group": "C2/c", "share_of_atoms": 0.518, "formation_energy_eV_per_atom": -3.09, "structure_is_by_analogy": true}, {"formula": "Zn3Ta2O8", "space_group": "C2/c", "share_of_atoms": 0.481, "formation_energy_eV_per_atom": -2.438, "structure_is_from": "the Materials Project"}], "energy_above_that_mixture_meV_per_atom": 61}, "measured": ["Measured on ZnTa2O6 (Pbcn): band gap 4.36 eV.", "Measured on Ta2ZnO6 (Pbcn): volume 11.32 Å³/atom (diffraction)."], "notes_on_the_results": {"notes": ["DFT reaches this structure both by itself and after a learned potential has taken the relaxation's first steps. No distortion of lower symmetry was looked for, except any that an order of spins or orbitals brings, so the crystal may be unstable against one.", "Through its 6 O, Zn shares edges with 2 Zn, and corners with 8 Ta. Through its 6 O, Ta shares edges with 3 Ta, and corners with 4 Zn and 2 Ta (Ta–O–Ta 146°).", "The crystal lies 78 meV per atom above another structure of this formula, a measured one (COD 2002311) in space group Pbcn. That structure has a formation energy of −2.794 eV per atom and 11.3 Å³ per atom, and is listed with 36 atoms in its primitive cell. On its own mesh of k-points, that structure's gap is 3.6 eV in r²SCAN.", "No moments survive from a start with parallel spins.", "The band gap is indirect, from the zone-boundary point k = (0.5, 0.5, −0.5) to the zone-boundary point k = (1, 0, 0). The least direct gap lies at a point near k = (0.43, 0.42, −0.52). Here k is in the reciprocal axes of the conventional cell."]}, "run_times": {"relaxation_and_ground_state": ["The learned potential PET-MAD, first guess at the structure, which DFT may not use (9 atoms): 11 s on 4 vCPUs (Intel Xeon).", "r²SCAN single point, 4 runs (9 atoms): from 5 s (60 k-points) to 12 s (392 k-points) on 4 vCPUs (AMD EPYC), summing to 36 s.", "r²SCAN relaxation, 3 runs (9 atoms): from 9 s (60 k-points, 2 steps) to 13 s (100 k-points, 7 steps) on 4 vCPUs (AMD EPYC), summing to 33 s.", "r²SCAN single point with band energies, 4 runs (9 atoms, 100 k-points): from 6 s (bands at 45 k-points) to 15 s (bands at 179 k-points) on 4 vCPUs (AMD EPYC), summing to 38 s.", "r²SCAN+SOC single point with band energies (9 atoms, 60 k-points, bands at 11 k-points): 12 s on 4 vCPUs (AMD EPYC).", "Together these used 8.7 vCPU-minutes."]}}